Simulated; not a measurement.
{"formula": "CrV3O10", "space_group": "P-4m2", "property": "magnetocrystalline anisotropy and orbital moments", "method": {"name": "r²SCAN with spin–orbit coupling, by second variation with a local stand-in for r²SCAN's exchange–correlation kernel in the spins' response", "program": "dft", "known_error": "On 20 ferromagnetic metals in our tests, given their measured structures and orders, it had the measured easy direction for 15 and the anisotropy constant within a factor of two for 10, but another order can reverse its sign."}, "notes": ["The finest k-mesh has 2,000 points, with 102 empty bands and a smearing of 0.1 eV.", "An element's sites are numbered as they come in the structure.", "The remaining notes are on the crystal's structure and ground state.", "r²SCAN+U+rVV10 can choose the wrong magnetic order, or give one to a crystal that really has none."], "caution": "The crystal's structure or ground state is in some doubt; see the notes after the results.", "values": {"anisotropy_constant_MJ_per_m3": null}, "structure": {"cell": {"a": 6.481, "c": 4.084}, "sites": [["Cr", "1a", 0, 0, 0], ["V", "1b", 0.5, 0.5, 0], ["V", "2g", 0, 0.5, 0.1415], ["O", "2g", 0, 0.5, 0.7526], ["O", "4j", 0.2114, 0, 0.7663], ["O", "4k", 0.2821, 0.5, 0.2365]], "relaxed_in": "r²SCAN+U+rVV10 (U = 1 eV on Cr and 1 eV on V)", "starting_structure": "a calculated one from the Alexandria database"}, "ground_state": {"method": "r²SCAN+U+rVV10", "program": "dft", "energy_above_hull_meV_per_atom": 84, "magnetic_order": "ferromagnetic"}, "notes_on_the_results": {"notes": ["None of the figures below is given as a value, since it is an oxide or a halide that comes out as a metal, which is often false and then spoils the anisotropy.", "Spin–orbit coupling is added to the collinear state by second variation. In r²SCAN the spin moments within atomic spheres are Cr 0.51, V1 0.08, V2 0.17, O1 −0.03, O2 −0.03 μB. This calculation leaves out the U, so its moments and gap differ from the ground state's. The net spin moment gives μ₀M = 0.07 T.", "The spins come out lying in the plane at right angles to c. Along c they cost 0.0039 meV per magnetic atom more, so K = −0.0037 MJ/m³, to within about 0.0153 from the k-points and their smearing.", "Orbital moments within atomic spheres, in second variation, with the spins along c and then along a, and positive where parallel to the atom's spin: Cr −0.007 and −0.012; V2 −0.006 and −0.003 μB.", "The remaining notes are on the crystal's structure and ground state.", "Another structure of this formula, one from the Materials Project in space group I-42m, lies 13 meV per atom below the crystal.", "The Cr ions lie on a symmetry axis and, by a rough count from the net moment, may have their d level partly filled. Uniform strains that split it led to no clearly lower state, but no run started from a Jahn–Teller distortion that alternates from ion to ion. So r²SCAN+U+rVV10 could have missed a gap that needs such a distortion, or an order of the orbitals or charges.", "The ground state's Fermi level lies about 0.6 eV above a gap of about 0.7 eV, with 1 electron between them for every 14 atoms.", "The crystal comes out as a metal with its U, which suits insulators: a U favours moments, and an order of charges or orbitals that would open a gap can be missed."]}, "run_times": {"this_property": ["r²SCAN single point with force-theorem magnetic anisotropy, 2 runs (14 atoms, 250 k-points, spin-polarised): 44 s and 1.8 min (2,000-point k-mesh for the non-self-consistent bands) on 16 vCPUs (AMD EPYC).", "pymatgen, Ewald sums of magnetic dipoles: 1 s on 4 vCPUs (AMD EPYC).", "Together these used 41 vCPU-minutes."]}}